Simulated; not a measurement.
{"series": "The Σ97 (978)[11-2] symmetric tilt boundary in bcc crystals", "what_changes": "the crystal", "about": "These values are gathered from the members' own records, and the series may have further members that aren't given here. A pair of members is compared in the methods that have both. The methods disagree on it if two put it in opposite orders, each by more than any stated margin, and it's otherwise too close to tell if one is within that margin. Signs are counted likewise. A percentage is null where the mean size is within the margin. Agreement between methods doesn't show that they're right.", "quantities": [{"quantity": "the boundary's energy, in J/m²", "methods_and_checks": ["DFT at 0 K in the DFT code, on the lowest form that a search with potentials found, but for any that was set aside. r²SCAN relaxed it, and PBEsol and RPBE are single points, scaled to their own bulk volumes. The parted faces keep the boundary's repeat, with no larger reconstruction, and may keep part of the boundary. This sort missed its lab check, of clean boundaries in metals. The median of three of our higher-energy boundaries stood for a polycrystal. The energies were measured hot, and ours are at 0 K. Works of separation are unchecked."], "members": [{"member": "Mo", "r²SCAN": 2.137, "PBEsol": 2.073, "RPBE": 1.899}, {"member": "Ta", "note": "The grains are distorted even in their middles (an atom's neighbours lie up to 0.21 Å from their places), so the two boundaries interact. ", "r²SCAN": 1.449, "PBEsol": 1.484, "RPBE": 1.34}, {"member": "W", "r²SCAN": 2.746, "PBEsol": 2.62, "RPBE": 2.434}], "agreement": {"margin": 0.02, "all methods": {"on_each_member's_sign": {"agree": 3, "disagree": 0}, "on_each_pair's_order": {"agree": 3, "disagree": 0}}, "PBEsol against r²SCAN": {"on_each_member's_sign": {"agree": 3, "disagree": 0}, "on_each_pair's_order": {"agree": 3, "disagree": 0}, "mean_difference": -0.0517, "mean_absolute_difference_as_percent_of_the_mean_size": 3.6, "mean_absolute_difference_in_changes_between_members_as_percent_of_their_mean_size": 12.4}, "RPBE against r²SCAN": {"on_each_member's_sign": {"agree": 3, "disagree": 0}, "on_each_pair's_order": {"agree": 3, "disagree": 0}, "mean_difference": -0.22, "mean_absolute_difference_as_percent_of_the_mean_size": 10.4, "mean_absolute_difference_in_changes_between_members_as_percent_of_their_mean_size": 15.7}}}, {"quantity": "the work of separation, in J/m²", "methods_and_checks": ["DFT at 0 K in the DFT code, on the lowest form that a search with potentials found, but for any that was set aside. r²SCAN relaxed it, and PBEsol and RPBE are single points, scaled to their own bulk volumes. The parted faces keep the boundary's repeat, with no larger reconstruction, and may keep part of the boundary. This sort missed its lab check, of clean boundaries in metals. The median of three of our higher-energy boundaries stood for a polycrystal. The energies were measured hot, and ours are at 0 K. Works of separation are unchecked."], "members": [{"member": "Mo", "r²SCAN": 4.37, "PBEsol": 4.7, "RPBE": 3.78}, {"member": "Ta", "note": "The grains are distorted even in their middles (an atom's neighbours lie up to 0.21 Å from their places), so the two boundaries interact. ", "r²SCAN": 4.47, "PBEsol": 4.55, "RPBE": 3.82}, {"member": "W", "r²SCAN": 5.05, "PBEsol": 5.28, "RPBE": 4.39}], "agreement": {"margin": 0.04, "all methods": {"on_each_member's_sign": {"agree": 3, "disagree": 0}, "on_each_pair's_order": {"agree": 2, "disagree": 1}}, "PBEsol against r²SCAN": {"on_each_member's_sign": {"agree": 3, "disagree": 0}, "on_each_pair's_order": {"agree": 2, "disagree": 1}, "mean_difference": 0.213, "mean_absolute_difference_as_percent_of_the_mean_size": 4.6, "mean_absolute_difference_in_changes_between_members_as_percent_of_their_mean_size": 36.8}, "RPBE against r²SCAN": {"on_each_member's_sign": {"agree": 3, "disagree": 0}, "on_each_pair's_order": {"agree": 2, "disagree": 0, "too_close_to_tell": 1}, "mean_difference": -0.633, "mean_absolute_difference_as_percent_of_the_mean_size": 13.7, "mean_absolute_difference_in_changes_between_members_as_percent_of_their_mean_size": 10.3}}}, {"quantity": "the excess volume, in Å³/Å²", "methods_and_checks": ["DFT at 0 K in the DFT code, on the lowest form that a search with potentials found, but for any that was set aside. r²SCAN relaxed it, and PBEsol and RPBE are single points, scaled to their own bulk volumes. The parted faces keep the boundary's repeat, with no larger reconstruction, and may keep part of the boundary. This sort missed its lab check, of clean boundaries in metals. The median of three of our higher-energy boundaries stood for a polycrystal. The energies were measured hot, and ours are at 0 K. Works of separation are unchecked."], "members": [{"member": "Mo", "r²SCAN": 0.26}, {"member": "Ta", "note": "The grains are distorted even in their middles (an atom's neighbours lie up to 0.21 Å from their places), so the two boundaries interact. ", "r²SCAN": 0.16}, {"member": "W", "r²SCAN": 0.31}]}]}